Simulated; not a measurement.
{"formula": "Ca2AgBiSe4", "space_group": "P2/m", "property": "spin–orbit splittings at the band edges", "method": {"name": "r²SCAN with spin–orbit coupling", "program": "dft", "known_error": "In our tests on 11 semiconductors with no atom heavier than tellurium, r²SCAN's split-off energies were typically 5% under the measured ones (in Carrier and Wei, arXiv:cond-mat/0403409), while its gaps are usually too narrow, and its spin splittings have had only one test against measurement (Sakano et al., arXiv:1205.3005)."}, "notes": ["The bands, and so the gap, were made self-consistent with spin–orbit coupling, with no atom moved.", "The crystal has an inversion, which with time reversal keeps every level twofold, so no band's spins are split.", "Coordinates of k are in the reciprocal axes of the conventional cell.", "The remaining notes are on the crystal's structure and ground state.", "The ground state's two gaps alone don't show whether spin–orbit coupling has inverted the bands.", "r²SCAN+rVV10 puts Cu's and Ag's filled d levels too high, so such a compound's gap is typically 0.6 to 1.1 eV too narrow, and can close.", "With spin–orbit coupling a gap in r²SCAN+rVV10 is usually too narrow, unless the bands are inverted, so it needn't be nearer the real one than the gap without."], "caution": "Some of these results are doubtful; see the notes after them.", "structure": {"cell": {"a": 7.149, "b": 4.179, "c": 7.216, "beta": 109.54}, "sites": [["Ag", "1a", 0, 0, 0], ["Ca", "1e", 0.5, 0.5, 0], ["Ca", "1g", 0.5, 0, 0.5], ["Bi", "1f", 0, 0.5, 0.5], ["Se", "2m", 0.2492, 0, 0.7495], ["Se", "2n", 0.2464, 0.5, 0.2488]], "relaxed_in": "r²SCAN+rVV10", "starting_structure": "a calculated one from the Alexandria database"}, "values": {"r²SCAN_gap_without_the_coupling_eV": 1.13, "r²SCAN_gap_with_the_coupling_eV": 0.6, "valence_top_at": "zone-boundary point k = (0.5, 0, 0)", "conduction_bottom_at": "zone-boundary point k = (0.5, 0, 0)", "valence_spin_splitting_meV": 0, "valence_spin_splitting_coefficient_α_eV_Å": 0, "conduction_spin_splitting_meV": 0, "conduction_spin_splitting_coefficient_α_eV_Å": 0}, "ground_state": {"method": "r²SCAN+rVV10", "program": "dft", "energy_above_hull_meV_per_atom": 81, "magnetic_order": "none"}, "notes_on_the_results": {"notes": ["In so narrow a gap the coupling may have inverted the bands, which this calculation doesn't check.", "Without the coupling, the conduction edge at the zone-boundary point k = (0, 0, 0.5) has three levels within 1.38 eV. With it, the second pair of levels there lies 1.38 eV higher than the first, and the third 2.11 eV higher. The closest fit to one threefold level has a split-off energy of 1.43 eV. That doesn't count as a value, since levels so far apart may be unrelated, and fit by chance.", "Without the coupling, the valence edge isn't a threefold level that lies clear of the other bands, so it gets no split-off energy."]}, "run_times": {"this_property": ["r²SCAN single point, 2 runs (8 atoms): 11 s (48 k-points) and 16 s (200 k-points) on 4 vCPUs (Intel Xeon).", "r²SCAN single point with band energies, 3 runs (8 atoms, 48 k-points): from 8 s (bands at 11 k-points) to 18 s (bands at 114 k-points) on 4 vCPUs (Intel Xeon), summing to 38 s.", "r²SCAN+SOC single point with band energies (8 atoms, 48 k-points, with a search for the band edges over many further k-points): 12 s on 16 vCPUs (AMD EPYC).", "Together these used 7.5 vCPU-minutes."]}}